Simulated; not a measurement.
{"formula": "Y4PtSeS2", "space_group": "P2/m", "property": "relaxed structure and formation energy", "method": {"name": "r²SCAN", "program": "dft", "known_error": "On compounds other than oxides and halides in our tests, it missed measured formation enthalpies by 0.06 eV per atom and volumes by 1.6% on average. Its competing phases and elements may have used any of our builds. Put on one zero, their energies agreed within 0.13 meV per atom in nine of ten, but about one magnetic run in fifty ended in another state."}, "notes": ["A learned potential took the relaxation's first steps, and DFT finished it. No distortion of lower symmetry was looked for, except any that an order of spins or orbitals brings, so the crystal may be unstable against one.", "The values with spin–orbit coupling rest on a further run, with no atom moved. All the others leave it out.", "The hull is built from a list of measured and predicted phases of these elements, in the same method. Most of those were relaxed by a learned potential and then loosely by DFT, which in a few left the potential's cell as it was.", "In our tests the cohesive energies of 22 transition metals missed by 0.4 eV per atom on average, and a compound carries its elements' errors in proportion.", "The states at the Fermi level are averaged over about 0.1 eV.", "A label such as Y1 counts that element's sites, in the structure's order.", "The formation energy is relative to hcp Y (ferromagnetic in r²SCAN, unlike the real metal; the moments lower that metal by about 40 meV per Y atom), fcc Pt, trigonal Se and orthorhombic S₈.", "Our list of phases has no other structure of this formula, so none was compared."], "values": {"formation_energy_eV_per_atom": -1.953, "energy_above_hull_meV_per_atom": 35, "cohesive_energy_eV_per_atom": 5.78, "band_gap_eV": 0.0, "states_at_fermi_level_per_eV_per_atom": 0.49, "unenhanced_sommerfeld_coefficient_mJ_per_K2_per_mol_of_atoms": 1.15, "density_g_per_cm3": 6.3, "volume_Å3_per_atom": 22.87, "magnetic_order": "none", "formation_energy_with_spin_orbit_eV_per_atom": -1.949, "band_gap_with_spin_orbit_eV": 0.0, "states_at_fermi_level_with_spin_orbit_per_eV_per_atom": 0.55, "dimensions_of_bonding": 3, "is_polar": false, "nearest_neighbours_Å": {"Y–S": 2.78, "Y–Pt": 2.79, "Y–Se": 2.89}, "neighbours": {"Y1": "3 S (2 at 2.78 and 1 at 2.86 Å), 1 Pt at 2.85 Å and 2 Se at 2.89 Å", "Y2": "2 Pt at 2.79 Å, 3 S (1 at 2.81 and 2 at 2.87 Å) and 1 Se at 2.90 Å", "Pt": "6 Y (4 at 2.79 and 2 at 2.85 Å) [octahedron]", "Se": "6 Y (4 at 2.89 and 2 at 2.90 Å)", "S1": "6 Y (4 at 2.78 and 2 at 2.81 Å)", "S2": "6 Y (2 at 2.86 and 4 at 2.87 Å)"}, "shortest_distances_of_other_pairs_Å": {"Y–Y": 3.91, "Pt–Pt": 3.94}, "lowest_mixture_of_other_formulas": [{"formula": "YS", "space_group": "Fm-3m", "share_of_atoms": 0.5, "formation_energy_eV_per_atom": -2.264, "structure_is_from": "the Materials Project"}, {"formula": "Y6PtSe5", "space_group": "C2/m", "share_of_atoms": 0.3, "formation_energy_eV_per_atom": -1.953, "structure_is_from": "Alexandria"}, {"formula": "YPt", "space_group": "Pnma", "share_of_atoms": 0.2, "formation_energy_eV_per_atom": -1.351, "structure_is_from": "the Materials Project"}], "energy_above_that_mixture_meV_per_atom": 35}, "structure": {"cell": {"a": 7.011, "b": 3.944, "c": 7.003, "beta": 109.12}, "sites": [["Y", "2m", 0.2399, 0, 0.7412], ["Y", "2n", 0.2393, 0.5, 0.2468], ["Pt", "1a", 0, 0, 0], ["Se", "1e", 0.5, 0.5, 0], ["S", "1f", 0, 0.5, 0.5], ["S", "1g", 0.5, 0, 0.5]], "relaxed_in": "r²SCAN", "before_relaxation": {"source": "a calculated one from the Alexandria database", "space_group": "P2/m", "cell": {"a": 7.008, "b": 3.951, "c": 7.023, "beta": 108.87}, "sites": [["Y", "2m", 0.2409, 0, 0.7392], ["Y", "2n", 0.2431, 0.5, 0.2517], ["Pt", "1a", 0, 0, 0], ["Se", "1e", 0.5, 0.5, 0], ["S", "1f", 0, 0.5, 0.5], ["S", "1g", 0.5, 0, 0.5]]}}, "notes_on_the_results": {"notes": ["Through its 2 Se and 3 S, Y1 shares edges with 8 Y, and corners with 9 Y (Y–S/Se–Y 89 to 180°). Through its 1 Se and 3 S, Y2 shares edges with 5 Y, and corners with 10 Y (Y–S/Se–Y 87 to 180°). That count leaves out Pt.", "No lower state came from starting with parallel or opposed spins."]}, "run_times": {"relaxation_and_ground_state": ["The learned potential PET-MAD, first guess at the structure, which DFT may not use (8 atoms): 10 s on 4 vCPUs (AMD EPYC).", "r²SCAN single point, 9 runs (8 atoms): from 10 s (168 k-points, light settings) to 24 s (168 k-points, spin-polarised, light settings) on 4 vCPUs (AMD EPYC), summing to 2.6 min.", "r²SCAN single point, 3 runs: from 11 s (8 atoms, 480 k-points) to 15 s (16 atoms, 100 k-points, spin-polarised, light settings) on 16 vCPUs (AMD EPYC), summing to 39 s.", "r²SCAN relaxation, 2 runs (8 atoms): 13 s (224 k-points, 5 steps) and 16 s (480 k-points, 4 steps) on 16 vCPUs (AMD EPYC).", "r²SCAN single point with band energies (8 atoms, 240 k-points, bands at 324 k-points): 12 s on 16 vCPUs (AMD EPYC).", "r²SCAN single point with density of states (8 atoms, 96 k-points, 768-point k-mesh for the density of states): 7 s on 16 vCPUs (AMD EPYC).", "r²SCAN+SOC single point with density of states (8 atoms, 96 k-points, 768-point k-mesh for the density of states): 28 s on 16 vCPUs (AMD EPYC).", "Together these used 42 vCPU-minutes."]}}